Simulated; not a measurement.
{"formula": "K2(NH3)H2", "space_group": "Cm", "property": "refractive index and optical absorption", "method": {"name": "r²SCAN+rVV10 by independent particles, moved to HSE06's gap, without excitons, local fields, phonons or spin–orbit coupling", "program": "dft", "known_error": "In our tests on 54 crystals with direct gaps over 1.2 eV, it missed the refractive index measured below the gap by 3% on average, while Abbe numbers were about a quarter too high, and absorption near the edge was often only half the measured."}, "notes": ["Local fields would lower the index and the absorption most for light polarised perpendicular to its layers. In our tests on four layered semiconductors, that index less the one within the layers was 0.2 to 0.6 too high, so a large birefringence may be half the real one, and a small one many times too small or of the wrong sign.", "Coordinates of k are in the reciprocal axes of the conventional cell.", "The remaining notes are on the crystal's structure and ground state.", "The gap in r²SCAN+rVV10 is typically 20 to 30% too narrow, by our tests."], "values": {"refractive_index_at_long_wavelengths": 1.57, "electronic_permittivity": 2.47, "refractive_index_at_589_nm": 1.61, "refractive_index_at_589_nm_by_polarisation": {"at 8° from c": 1.58, "nearly perpendicular to the bc plane": 1.61, "along b": 1.64}, "birefringence_at_long_wavelengths": 0.053, "birefringence_at_589_nm": 0.062, "abbe_number": 22, "onset_of_direct_absorption_at_1_per_μm_eV": 4.59, "onset_above_band_gap_eV": 0.06, "onset_of_direct_absorption_at_10_per_μm_eV": 4.88, "direct_absorption_at_589_nm_per_μm": 0, "efficiency_of_an_ideal_solar_cell_0.5_μm_thick_by_direct_absorption_percent": 0.0}, "structure": {"cell": {"a": 9.609, "b": 4.512, "c": 5.52, "beta": 93.65}, "sites": [["K", "2a", 0, 0, 0], ["K", "2a", 0.3319, 0, 0.4947], ["N", "2a", 0.663, 0, 0.8474], ["H", "2a", 0.3129, 0, 1.0017], ["H", "2a", 0.6367, 0, 0.6662], ["H", "2a", 1.0062, 0, 0.4899], ["H", "4b", 0.2227, 0.3147, 0.8914]], "relaxed_in": "r²SCAN+rVV10", "starting_structure": "a calculated one from the Alexandria database"}, "ground_state": {"method": "r²SCAN+rVV10", "program": "dft", "energy_above_hull_meV_per_atom": 28, "magnetic_order": "none"}, "notes_on_the_results": {"notes": ["Every transition is moved up by 0.72 eV, which makes the least direct gap 4.57 eV, as in HSE06. The band gap in HSE06 is 4.54 eV, and without phonons nothing is absorbed between the two.", "The transition across r²SCAN+rVV10's least direct gap, at the zone-boundary point k = (1, 0, −0.5), is allowed: its Kane energy 2|p|²/m is 1.07 eV, as a mean over polarisations.", "Some polarisation reaches 1 per μm at 4.57 eV, and at 4.85 eV all of them do, a spread of 0.28 eV. The first polarisation lies at 27° from a and the last along b, 90° apart.", "Up to 12 eV, the mean ε₂, smoothed by 0.1 eV, has peaks of 2.7 at 5.2 eV, 2.4 at 7.3 eV and 0.86 at 11.2 eV.", "The onsets share the error of HSE06's gap. In our tests on crystals other than halides to which it gave 4 to 6 eV, HSE06 missed 14 measured band gaps by 0.4 eV on average, nearly always too narrow, and 28 edges of absorption by as much, either way."]}, "run_times": {"this_property": ["HSE06 single point with band energies (8 atoms, 48 k-points, bands at 5 k-points): 8 s on 16 vCPUs (Intel Xeon).", "r²SCAN+rVV10 single point with independent-particle optics (8 atoms, 144 k-points, 36-point k-mesh for the optics, 40 bands, k·p interpolation between the k-points): 22 s on 4 vCPUs (Intel Xeon).", "r²SCAN+rVV10 single point with independent-particle optics (8 atoms, 144 k-points, 1 k-point for the optics, 15 empty bands): 20 s on 4 vCPUs (Intel Xeon).", "Together these used 4.9 vCPU-minutes."]}}